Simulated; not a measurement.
{"formula": "ScCrO4", "space_group": "I4_1/amd", "property": "relaxed structure and formation energy", "method": {"name": "r²SCAN", "program": "dft", "known_error": "On oxides and halides in our tests, it missed measured formation enthalpies by 0.07 eV per atom and volumes by 1% on average. Its competing phases and elements may have used any of our builds. Put on one zero, their energies agreed within 0.13 meV per atom in nine of ten, but about one magnetic run in fifty ended in another state."}, "notes": ["A learned potential took the relaxation's first steps, and DFT finished it. No distortion of lower symmetry was looked for, except any that an order of spins or orbitals brings, so the crystal may be unstable against one.", "The hull is built from a list of measured and predicted phases of these elements, in the same method. Most of those were relaxed by a learned potential and then loosely by DFT, which in a few left the potential's cell as it was.", "In our tests the cohesive energies of 22 transition metals missed by 0.4 eV per atom on average, and a compound carries its elements' errors in proportion.", "The states at the Fermi level are averaged over about 0.1 eV.", "Without a U, r²SCAN can turn an insulating oxide or halide with moments into a metal.", "r²SCAN can give a metal moments that are too large, or that the real one lacks, and can choose the wrong order."], "caution": "Some of these results are doubtful; see the notes after them.", "structure": {"origin_choice": 2, "cell": {"a": 6.768, "c": 6.07}, "sites": [["Sc", "4a", 0, 0.75, 0.125], ["Cr", "4b", 0, 0.25, 0.375], ["O", "16h", 0, 0.0591, 0.1962]], "relaxed_in": "r²SCAN", "before_relaxation": {"source": "a calculated one from the Alexandria database", "space_group": "Fddd", "origin_choice": 2, "cell": {"a": 6.128, "b": 9.687, "c": 9.725}, "sites": [["Sc", "8a", 0.125, 0.125, 0.125], ["Cr", "8b", 0.125, 0.125, 0.625], ["O", "32h", 0.0573, 0.2754, 0.9656]]}}, "values": {"formation_energy_eV_per_atom": -2.692, "energy_above_hull_meV_per_atom": 52, "cohesive_energy_eV_per_atom": 5.84, "band_gap_eV": 0.0, "states_at_fermi_level_per_eV_per_atom": 0.39, "unenhanced_sommerfeld_coefficient_mJ_per_K2_per_mol_of_atoms": 0.91, "density_g_per_cm3": 3.85, "volume_Å3_per_atom": 11.58, "magnetic_order": "ferromagnetic", "kind_of_order_is_decided_in_this_method": true, "net_moment_μB_per_formula_unit": 1.0, "dimensions_of_bonding": 3, "is_polar": false, "nearest_neighbours_Å": {"Cr–O": 1.69, "Sc–O": 2.14}, "neighbours": {"Sc": "8 O (4 at 2.14 and 4 at 2.34 Å)", "Cr": "4 O at 1.69 Å [CrO₄ tetrahedron, angles 100 to 114°]", "O": "1 Cr at 1.69 Å and 2 Sc at 2.14 and 2.34 Å"}, "shortest_distances_of_other_pairs_Å": {"Sc–Cr": 3.03, "Sc–Sc": 3.71, "Cr–Cr": 3.71}, "lowest_mixture_of_other_formulas": [{"formula": "Sc2Cr3O12", "space_group": "R32", "share_of_atoms": 0.472, "formation_energy_eV_per_atom": -2.385, "structure_is_from": "our own calculations"}, {"formula": "Sc2O3", "space_group": "Ia-3", "share_of_atoms": 0.278, "formation_energy_eV_per_atom": -3.857, "structure_is_from": "the Materials Project"}, {"formula": "CrO2", "space_group": "P4_2/mnm", "share_of_atoms": 0.25, "formation_energy_eV_per_atom": -2.185, "structure_is_from": "the Materials Project"}], "energy_above_that_mixture_meV_per_atom": 52}, "notes_on_the_results": {"notes": ["The crystal's relaxation began in space group Fddd with 12 atoms in the primitive cell, and ended within 0.03 Å of the higher symmetry of space group I4_1/amd.", "Through its 8 O, Sc shares edges with 4 Sc and 2 Cr, and corners with 4 Cr. Through its 4 O, Cr shares edges with 2 Sc, and corners with 4 Sc.", "The formation energy is relative to hcp Sc (ferromagnetic in r²SCAN, unlike the real metal; the moments lower that metal by about 40 meV per Sc atom), antiferromagnetic bcc Cr and O₂ molecules.", "No other structure of this formula was found to lie lower.", "The relaxed crystal is itself among the listed phases, one built by analogy with a form of ScVO₄.", "The Cr ions lie on a symmetry axis and, by a rough count from the net moment, may have their d level partly filled. Uniform strains that split it led to no clearly lower state, but no run started from a Jahn–Teller distortion that alternates from ion to ion. So r²SCAN could have missed a gap that needs such a distortion, or an order of the orbitals or charges."]}, "run_times": {"relaxation_and_ground_state": ["The learned potential PET-OMat, first guess at the structure, which DFT may not use (12 atoms): 10 s on 4 vCPUs (AMD EPYC).", "r²SCAN single point, 16 runs: from 6 s (12 atoms, 5×5×5 k-mesh, light settings) to 22 s (24 atoms, 54 k-points, spin-polarised, light settings) on 4 vCPUs, summing to 2.9 min.", "r²SCAN single point, 10 runs (spin-polarised): from 7 s (24 atoms, 72 k-points, light settings) to 24 s (48 atoms, 48 k-points, light settings) on 16 vCPUs (AMD EPYC), summing to 2.1 min.", "r²SCAN relaxation, 4 runs (spin-polarised): from 16 s (12 atoms, 256 k-points, 8 steps) to 91 s (48 atoms, 64 k-points, 10 steps) on 16 vCPUs (AMD EPYC), summing to 3.1 min.", "r²SCAN single point with band energies, 2 runs (12 atoms, 9×9×9 k-mesh, spin-polarised): 11 s (bands at 8 k-points) and 17 s (bands at 150 k-points) on 16 vCPUs (AMD EPYC).", "Together these used 1.7 vCPU-hours."]}}